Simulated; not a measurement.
{"formula": "TaRhIrAl", "space_group": "I-4m2", "property": "Mössbauer parameters", "of": {"nucleus": "193Ir"}, "method": {"name": "r²SCAN", "program": "dft", "known_error": "These runs use's own PAW data, which differ from the ground state's."}, "notes": ["Spin–orbit coupling is left out, which can move the gradients at and beside Ta and Ir. In our tests it moved some heavy elements' by next to nothing, and Bi's in Bi₂Se₃ by over half."], "values": {"sites": {"Ir": {"isomer_shift_mm_per_s": 0.59, "quadrupole_splitting_mm_per_s": -1.29, "Vzz_1e21_V_per_m2": -8.39, "asymmetry": 0, "Vzz_axis": "along c"}}}, "structure": {"cell": {"a": 4.053, "c": 7.232}, "sites": [["Ta", "2a", 0, 0, 0], ["Rh", "2c", 0, 0.5, 0.25], ["Ir", "2d", 0, 0.5, 0.75], ["Al", "2b", 0, 0, 0.5]], "relaxed_in": "r²SCAN", "starting_structure": "a calculated one from the Alexandria database"}, "ground_state": {"method": "r²SCAN", "program": "dft", "energy_above_hull_meV_per_atom": 65, "magnetic_order": "none"}, "notes_on_the_results": {"notes": ["The parameters are for atoms at rest. Velocities are for the γ ray of 73 keV. The splitting has the sign of eQVzz, for the ground level's tabulated quadrupole moment Q of +751 mb (Stone, IAEA, INDC(NDS)-0833, 2021).", "By Löwdin's projections in the DFT code, Ir's d orbitals hold 7.99 electrons, and dxy + dx²−y² − (dxz + dyz)/2 − dz² is −0.08, with z along the axis of Vzz. These counts move charge from anions to cations, so they compare only between sites with like neighbours, and to about 0.03 electron. A positive imbalance makes Vzz more positive, but uneven p orbitals, which aren't counted, often outweigh it.", "The isomer shift is against Ir metal, from the density at the nucleus by a straight line that is fitted to the measured shifts of 7 sites. So few sites make the known error itself unsure, and five of them are complex ions, which we calculated in salts of our own choice."]}, "run_times": {"this_property": ["r²SCAN single point with electric field gradients (4 atoms, 18,000 k-points): 2.0 min on 4 vCPUs (Intel Xeon).", "r²SCAN single point with electric field gradients on a coarser k-mesh as a check (4 atoms, 6,400 k-points): 74 s on 4 vCPUs (Intel Xeon).", "r²SCAN single point (4 atoms, 3,456 k-points): 33 s on 4 vCPUs (Intel Xeon).", "Together these used 15 vCPU-minutes."]}}